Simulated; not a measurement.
{"formula": "Fr2AgAmBr6", "space_group": "Fm-3m", "property": "effective masses", "method": {"name": "r²SCAN+rVV10 without spin–orbit coupling or phonons, as the bare bands' conductivity masses, averaged over each edge's carriers at 300 K", "program": "The DFT code and BoltzTraP2 26.3.1", "known_error": "We have no test on magnets or on bands as narrow as its electrons', whose masses depend strongly on the functional, and whose real carriers often hop as small polarons."}, "notes": ["The distance to the next band is the least at one k-point, among the states within 0.1 eV of the edge.", "The masses are averaged over magnetic domains.", "The moments are held in their order, which a real crystal may have lost at 300 K. Another order, even of nearly the same energy, can halve or double a heavy mass.", "In reality an actinide's 5f bands are much changed by spin–orbit coupling and by correlation, which are left out, so the figures for any edge that is made of them are only a rough guide.", "The remaining notes are on the crystal's structure and ground state.", "Nearly all the compounds of Am and Fr from which the hull is built are copies of like elements' compounds, so a missing competing phase is likelier than usual.", "A partly filled 5f shell has several states in r²SCAN, and a calculation can end in one that is up to 0.1 eV per atom above the lowest, with another gap and another ranking of the magnetic orders. In our tests against measurement, r²SCAN bound trivalent americium too weakly, by about 0.8 eV for each Am atom, and tetravalent by 0.4. So it can make americium divalent where it really isn't.", "The ground state's moments on americium are the spins alone, without the orbital moments that spin–orbit coupling brings. In trivalent americium, the usual kind, the orbital moment cancels the spin, so americium may really have no moment.", "r²SCAN puts the filled 5f levels of americium too high and the empty ones too low, so the real gap may be much wider than r²SCAN's, as it was by 1.5 to 2 eV in our tests of three dioxides.", "r²SCAN+rVV10 can choose the wrong magnetic order, or give one to a crystal that really has none."], "caution": "Some of these results are doubtful; see the notes after them.", "structure": {"cell": {"a": 11.298}, "sites": [["Fr", "8c", 0.25, 0.25, 0.25], ["Ag", "4a", 0, 0, 0], ["Am", "4b", 0.5, 0.5, 0.5], ["Br", "24e", 0.2485, 0, 0]], "relaxed_in": "r²SCAN+rVV10", "starting_structure": "a guess, made by putting other elements into another crystal's structure, with its cell estimated from like compounds, by learned potentials and a fit to DFT's volumes"}, "values": {"electron_mass_mₑ": 3.3, "electron_density_of_states_mass_mₑ": 3.4, "effective_density_of_conduction_states_at_300_K_per_cm3": 1.6e+20, "distance_to_the_next_conduction_band_of_its_spin_eV": 2.66, "hole_mass_mₑ": 2.1, "hole_density_of_states_mass_mₑ": 3.2, "effective_density_of_valence_states_at_300_K_per_cm3": 1.4e+20, "distance_to_the_next_valence_band_of_its_spin_eV": 0.0}, "ground_state": {"method": "r²SCAN+rVV10", "program": "dft", "energy_above_hull_meV_per_atom": 0, "magnetic_order": "antiferromagnetic"}, "notes_on_the_results": {"notes": ["The gap of these bands, 0.27 eV, is well under HSE06's, 2.00, so their edges may be other states than the real ones, or have other shapes.", "The magnetic cell is twice as large as the crystal's primitive cell. That folds the bands, so the next band can be the same one, brought from another wavevector.", "The remaining notes are on the crystal's structure and ground state.", "A distortion to a lower symmetry strains the crystal by up to 1.0% and shifts atoms by up to 0.02 Å, which is averaged out in the structure that is given."]}, "run_times": {"this_property": ["r²SCAN+rVV10 single point with band energies, 5 runs (20 atoms, 64 k-points, spin-polarised): from 2.1 min (bands at 183 k-points) to 11 min (bands at 262 k-points) on 16 vCPUs, summing to 36 min.", "BoltzTraP2, band interpolation and Boltzmann transport (20 atoms, 6 bands, 433 irreducible k-points): 3 s on 4 vCPUs (AMD EPYC).", "Together these used 9.5 vCPU-hours."]}}